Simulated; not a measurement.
{"material": "β-AlIn₀.₂₅Ga₀.₇₅O₃/β-Al₀.₅Ga₁.₅O₃ on β-Al₀.₅Ga₁.₅O₃(−201)", "family": "junctions of β-Ga₂O₃'s alloys", "design": {"substrate": "beta-Al0.5Ga1.5O3", "face": "-201", "first": "beta-AlIn0.25Ga0.75O3", "second": "beta-Al0.5Ga1.5O3"}, "junction": "β-AlIn₀.₂₅Ga₀.₇₅O₃/β-Al₀.₅Ga₁.₅O₃ on β-Al₀.₅Ga₁.₅O₃(−201)", "structure": "β-gallia", "substrate": "β-Al₀.₅Ga₁.₅O₃", "face": "(−201)", "method": {"program": "dft", "version": "0.2.0 for most permittivities and relaxations of superlattices", "settings": "PAW at 520 eV. Each layer is relaxed in r²SCAN as a strained bulk crystal. Its band edges are those of a dielectric-dependent hybrid, which is PBE0 with its share of exact exchange set once to the inverse of the layer's electronic permittivity in r²SCAN. r²SCAN adds the shifts from a finer k-mesh and from spin–orbit coupling. The potentials at the atoms of an r²SCAN superlattice line up the two layers, whose middles are held while the interfaces relax, and the barriers are the mean of its two interfaces'."}, "check_against_measurements": {"summary": "The barrier for electrons was compared with 10 measured junctions of β-(Al,Ga)₂O₃ on β-Ga₂O₃ (Bhuiyan et al., 2020, 2021 and 2023; Wakabayashi et al., 2018), each a valence offset from photoemission plus measured gaps, with up to 52% Al, which was rounded to eighths. Its mean error was 0.07 eV in a value and 0.12 eV in a change between two junctions, but nine of the ten come from one laboratory and are uncertain by 0.15 to 0.2 eV, and four are on (100), which isn't offered here since its calculated value depends by up to 0.2 eV on where the alloy's cell is cut. The barrier for holes, on which the type of alignment rests, failed its check, and the face's effect, alloys with In or more Al, other substrates and the gaps are unchecked.", "properties": {"barrier for electrons": {"bar": "met", "least_change_taken_as_resolved": "0.2 eV"}}, "failed": {"barrier for holes": "an error in a change of 0.133 eV, against a bar of 0.06 and 0.125 for predicting no change"}}, "warnings": "An alloy is one small ordered cell, the interfaces are undoped, and the atoms don't vibrate. Whether a layer could be grown, or would relax its strain, separate or take another structure, is untested.", "definitions": "The barrier for electrons is the second layer's conduction edge less the first's, and that for holes is the first's valence edge less the second's. Of the four methods, the last is the result, and the only one that the check against measurements speaks of. The substrate only sets the lattice in the plane. Strain is positive under tension, against a lattice that in an alloy is interpolated linearly between calculated ones.", "barriers_from_the_first_layer_into_the_second_eV": {"r²SCAN": {"electrons": -0.276, "holes": 0.144}, "HSE06": {"electrons": -0.233, "holes": 0.124}, "dielectric-dependent hybrid": {"electrons": -0.277, "holes": 0.028}, "that hybrid with spin–orbit coupling": {"electrons": -0.277, "holes": 0.029}}, "calculated_alignment": "between straddling and staggered, as one barrier is under 0.1 eV", "layers": [{"material": "β-AlIn₀.₂₅Ga₀.₇₅O₃", "is_an_ordered_model_of_an_alloy": true, "strains_along_the_cell_vectors_in_the_plane_percent": [-0.83, -0.46], "principal_strains_in_the_plane_percent": [-0.83, -0.46], "strain_along_the_growth_percent": 0.61, "mean_bonds_A": {"In–O": 2.125, "Al–O": 1.945, "Al–O in tetrahedra": 1.792, "Ga–O in tetrahedra": 1.837}, "electronic_permittivity_r2scan": 3.4, "share_of_exact_exchange": 0.294, "orbitals_of_the_edges_r2scan": {"valence": {"O 2p": 0.98, "Al 3p": 0.007}, "conduction": {"O 2s": 0.286, "O 2p": 0.093, "In 5s": 0.165, "Al 3s": 0.134, "Al 3p": 0.008, "Ga 4s": 0.296, "Ga 4p": 0.013}}, "gap_eV": {"r²SCAN": 3.502, "HSE06": 4.611, "dielectric-dependent hybrid": 5.802, "that hybrid with spin–orbit coupling": 5.802}, "structure_before_relaxing_A": {"symbols": ["O", "O", "O", "O", "O", "O", "O", "O", "O", "O", "O", "O", "In", "Al", "Al", "Al", "Al", "Ga", "Ga", "Ga"], "cell": [[14.598322, 0.0, 0.0], [0.0, 3.007, 0.0], [3.419593, 0.0, 4.671698]], "positions": [[3.267561, 0.0, 1.013758], [10.566722, 1.5035, 1.013758], [12.941909, 0.0, 1.027774], [5.642748, 1.5035, 1.027774], [8.14696, 0.0, 1.238], [15.446121, 1.5035, 1.238], [9.870955, 0.0, 3.433698], [2.571794, 1.5035, 3.433698], [5.076005, 0.0, 3.643925], [12.375166, 1.5035, 3.643925], [14.750353, 0.0, 3.65794], [7.451192, 1.5035, 3.65794], [4.983947, 0.0, 0.02803], [12.283108, 1.5035, 0.02803], [13.033968, 0.0, 4.643668], [5.734807, 1.5035, 4.643668], [14.601016, 0.0, 1.798604], [7.301855, 1.5035, 1.798604], [3.416898, 0.0, 2.873094], [10.716059, 1.5035, 2.873094]]}, "structure_after_relaxing_A": {"symbols": ["O", "O", "O", "O", "O", "O", "O", "O", "O", "O", "O", "O", "In", "Al", "Al", "Al", "Al", "Ga", "Ga", "Ga"], "cell": [[14.598322, 0.0, 0.0], [0.0, 3.007, 0.0], [3.430093, 0.0, 4.681952]], "positions": [[3.064028, -0.0, 1.051482], [10.651423, 1.5035, 0.925768], [12.953492, 0.0, 0.990845], [5.700911, 1.5035, 1.221256], [8.295699, 0.0, 1.188843], [15.321327, 1.5035, 1.27757], [10.055641, 0.0, 3.344327], [2.493051, 1.5035, 3.4764], [4.945027, -0.0, 3.792489], [12.505573, 1.5035, 3.685184], [14.768354, 0.0, 3.627761], [7.279587, 1.5035, 3.634698], [4.985527, 0.0, -0.007645], [12.29333, 1.5035, -0.016567], [13.14961, 0.0, 4.637172], [5.577202, 1.5035, 4.72599], [14.545714, -0.0, 1.814487], [7.416144, 1.5035, 1.784051], [3.352172, -0.0, 2.89609], [10.93034, 1.5035, 2.769315]]}}, {"material": "β-Al₀.₅Ga₁.₅O₃", "is_an_ordered_model_of_an_alloy": true, "strains_along_the_cell_vectors_in_the_plane_percent": [0.0, 0.0], "principal_strains_in_the_plane_percent": [0.0, 0.0], "strain_along_the_growth_percent": -0.04, "mean_bonds_A": {"Al–O": 1.941, "Ga–O": 1.99, "Ga–O in tetrahedra": 1.843}, "electronic_permittivity_r2scan": 3.56, "share_of_exact_exchange": 0.281, "orbitals_of_the_edges_r2scan": {"valence": {"O 2p": 0.984, "Ga 3d": 0.011}, "conduction": {"O 2s": 0.307, "O 2p": 0.046, "Al 3s": 0.075, "Ga 4s": 0.559, "Ga 4p": 0.012}}, "gap_eV": {"r²SCAN": 3.37, "HSE06": 4.502, "dielectric-dependent hybrid": 5.553, "that hybrid with spin–orbit coupling": 5.554}, "structure_before_relaxing_A": {"symbols": ["O", "O", "O", "O", "O", "O", "O", "O", "O", "O", "O", "O", "Al", "Ga", "Al", "Ga", "Ga", "Ga", "Ga", "Ga"], "cell": [[14.598322, 0.0, 0.0], [0.0, 3.007, 0.0], [3.398324, 0.0, 4.651937]], "positions": [[3.262946, 0.0, 1.00947], [10.562107, 1.5035, 1.00947], [12.93723, 0.0, 1.023426], [5.638069, 1.5035, 1.023426], [8.141324, 0.0, 1.232763], [15.440485, 1.5035, 1.232763], [9.855323, 0.0, 3.419173], [2.556162, 1.5035, 3.419173], [5.059416, 0.0, 3.62851], [12.358577, 1.5035, 3.62851], [14.7337, 0.0, 3.642466], [7.434539, 1.5035, 3.642466], [4.983819, 0.0, 0.027912], [12.28298, 1.5035, 0.027912], [13.012827, 0.0, 4.624025], [5.713666, 1.5035, 4.624025], [14.592828, 0.0, 1.790996], [7.293667, 1.5035, 1.790996], [3.403818, 0.0, 2.860941], [10.702979, 1.5035, 2.860941]]}, "structure_after_relaxing_A": {"symbols": ["O", "O", "O", "O", "O", "O", "O", "O", "O", "O", "O", "O", "Al", "Ga", "Al", "Ga", "Ga", "Ga", "Ga", "Ga"], "cell": [[14.598322, 0.0, 0.0], [0.0, 3.007, 0.0], [3.409314, 0.0, 4.650172]], "positions": [[3.338374, 0.0, 0.98453], [10.512331, 1.5035, 1.007306], [12.917642, -0.0, 1.042019], [5.651701, 1.5035, 0.962062], [8.175895, 0.0, 1.195284], [15.456874, 1.5035, 1.225825], [9.831742, -0.0, 3.454888], [2.550763, 1.5035, 3.424346], [5.089994, 0.0, 3.608153], [12.355935, 1.5035, 3.68811], [14.669262, -0.0, 3.665642], [7.495305, 1.5035, 3.642866], [5.008278, 0.0, 0.000463], [12.252828, 1.5035, 0.022596], [12.999359, -0.0, 4.649708], [5.754809, 1.5035, 4.627576], [14.579031, -0.0, 1.806134], [7.297231, 1.5035, 1.777911], [3.428606, 0.0, 2.844038], [10.710405, 1.5035, 2.872261]]}}], "superlattice": {"thicknesses_A": {"β-Al₀.₅Ga₁.₅O₃": 14.0, "β-AlIn₀.₂₅Ga₀.₇₅O₃": 14.0}, "atoms_held": [1, 4, 7, 10, 13, 16, 19, 22, 25, 28, 31, 34, 37, 40, 43, 46, 49, 52, 55, 58, 61, 64, 67, 70, 73, 76, 79, 82, 85, 88, 91, 94, 97, 100, 103, 106, 109, 112, 115, 118], "structure_before_relaxing_A": {"symbols": ["O", "O", "O", "O", "O", "O", "O", "O", "O", "O", "O", "O", "O", "O", "O", "O", "O", "O", "O", "O", "O", "O", "O", "O", "O", "O", "O", "O", "O", "O", "O", "O", "O", "O", "O", "O", "Al", "Al", "Al", "Ga", "Ga", "Ga", "Al", "Al", "Al", "Ga", "Ga", "Ga", "Ga", "Ga", "Ga", "Ga", "Ga", "Ga", "Ga", "Ga", "Ga", "Ga", "Ga", "Ga", "O", "O", "O", "O", "O", "O", "O", "O", "O", "O", "O", "O", "O", "O", "O", "O", "O", "O", "O", "O", "O", "O", "O", "O", "O", "O", "O", "O", "O", "O", "O", "O", "O", "O", "O", "O", "In", "In", "In", "Al", "Al", "Al", "Al", "Al", "Al", "Al", "Al", "Al", "Al", "Al", "Al", "Ga", "Ga", "Ga", "Ga", "Ga", "Ga", "Ga", "Ga", "Ga"], "cell": [[14.598322, 0.0, 0.0], [0.0, 3.007, 0.0], [5.919899, 0.0, 27.996372]], "positions": [[3.338374, 0.0, 0.98453], [6.747688, 0.0, 5.634702], [10.157002, 0.0, 10.284874], [10.512331, 1.5035, 1.007306], [13.921645, 1.5035, 5.657478], [2.732637, 1.5035, 10.30765], [12.917642, 0.0, 1.042019], [1.728634, 0.0, 5.692191], [5.137948, 0.0, 10.342363], [5.651701, 1.5035, 0.962062], [9.061015, 1.5035, 5.612234], [12.470329, 1.5035, 10.262406], [8.175895, 0.0, 1.195284], [11.585209, 0.0, 5.845456], [14.994523, 0.0, 10.495628], [0.858552, 1.5035, 1.225825], [4.267866, 1.5035, 5.875997], [7.67718, 1.5035, 10.526169], [9.831742, 0.0, 3.454888], [13.241056, 0.0, 8.10506], [16.65037, 0.0, 12.755232], [2.550763, 1.5035, 3.424346], [5.960077, 1.5035, 8.074518], [9.369391, 1.5035, 12.72469], [5.089994, 0.0, 3.608153], [8.499308, 0.0, 8.258325], [11.908622, 0.0, 12.908497], [12.355935, 1.5035, 3.68811], [15.765249, 1.5035, 8.338282], [4.576241, 1.5035, 12.988454], [14.669262, 0.0, 3.665642], [3.480254, 0.0, 8.315814], [6.889568, 0.0, 12.965986], [7.495305, 1.5035, 3.642866], [10.904619, 1.5035, 8.293038], [14.313933, 1.5035, 12.94321], [5.008278, 0.0, 0.000463], [8.417592, 0.0, 4.650635], [11.826906, 0.0, 9.300807], [12.252828, 1.5035, 0.022596], [1.06382, 1.5035, 4.672768], [4.473134, 1.5035, 9.32294], [12.999359, 0.0, 4.649708], [16.408673, 0.0, 9.29988], [5.219665, 0.0, 13.950052], [5.754809, 1.5035, 4.627576], [9.164123, 1.5035, 9.277748], [12.573437, 1.5035, 13.92792], [14.579031, 0.0, 1.806134], [3.390023, 0.0, 6.456306], [6.799337, 0.0, 11.106478], [7.297231, 1.5035, 1.777911], [10.706545, 1.5035, 6.428083], [14.115859, 1.5035, 11.078255], [3.428606, 0.0, 2.844038], [6.83792, 0.0, 7.49421], [10.247234, 0.0, 12.144382], [10.710405, 1.5035, 2.872261], [14.119719, 1.5035, 7.522433], [2.930711, 1.5035, 12.172605], [13.29197, 0.0, 15.001998], [16.722063, 0.0, 19.68395], [5.553834, 0.0, 24.365902], [6.281043, 1.5035, 14.876284], [9.711136, 1.5035, 19.558236], [13.141229, 1.5035, 24.240188], [8.583112, 0.0, 14.941361], [12.013205, 0.0, 19.623313], [15.443298, 0.0, 24.305265], [15.928853, 1.5035, 15.171772], [4.760624, 1.5035, 19.853724], [8.190717, 1.5035, 24.535676], [3.925319, 0.0, 15.139359], [7.355412, 0.0, 19.821311], [10.785505, 0.0, 24.503263], [10.950947, 1.5035, 15.228086], [14.38104, 1.5035, 19.910038], [17.811133, 1.5035, 24.59199], [5.685261, 0.0, 17.294843], [9.115354, 0.0, 21.976795], [12.545447, 0.0, 26.658747], [12.720993, 1.5035, 17.426916], [16.151086, 1.5035, 22.108868], [19.581179, 1.5035, 26.79082], [15.172969, 0.0, 17.743005], [18.603062, 0.0, 22.424957], [7.434833, 0.0, 27.106909], [8.135193, 1.5035, 17.6357], [11.565286, 1.5035, 22.317652], [14.995379, 1.5035, 26.999604], [10.397974, 0.0, 17.578277], [13.828067, 0.0, 22.260229], [17.25816, 0.0, 26.942181], [17.507529, 1.5035, 17.585214], [6.3393, 1.5035, 22.267166], [9.769393, 1.5035, 26.949118], [15.213469, 0.0, 13.942871], [4.04524, 0.0, 18.624823], [7.475333, 0.0, 23.306775], [7.92295, 1.5035, 13.933949], [11.353043, 1.5035, 18.615901], [14.783136, 1.5035, 23.297853], [8.77923, 0.0, 18.587688], [12.209323, 0.0, 23.26964], [15.639416, 0.0, 27.951592], [15.805144, 1.5035, 18.676506], [19.235237, 1.5035, 23.358458], [2.147109, 1.5035, 0.044038], [10.175334, 0.0, 15.765003], [13.605427, 0.0, 20.446955], [17.03552, 0.0, 25.128907], [17.644086, 1.5035, 15.734567], [6.475857, 1.5035, 20.416519], [9.90595, 1.5035, 25.098471], [13.580114, 0.0, 16.846606], [17.010207, 0.0, 21.528558], [5.841978, 0.0, 26.21051], [6.55996, 1.5035, 16.719831], [9.990053, 1.5035, 21.401783], [13.420146, 1.5035, 26.083735]]}, "structure_after_relaxing_A": {"symbols": ["O", "O", "O", "O", "O", "O", "O", "O", "O", "O", "O", "O", "O", "O", "O", "O", "O", "O", "O", "O", "O", "O", "O", "O", "O", "O", "O", "O", "O", "O", "O", "O", "O", "O", "O", "O", "Al", "Al", "Al", "Ga", "Ga", "Ga", "Al", "Al", "Al", "Ga", "Ga", "Ga", "Ga", "Ga", "Ga", "Ga", "Ga", "Ga", "Ga", "Ga", "Ga", "Ga", "Ga", "Ga", "O", "O", "O", "O", "O", "O", "O", "O", "O", "O", "O", "O", "O", "O", "O", "O", "O", "O", "O", "O", "O", "O", "O", "O", "O", "O", "O", "O", "O", "O", "O", "O", "O", "O", "O", "O", "In", "In", "In", "Al", "Al", "Al", "Al", "Al", "Al", "Al", "Al", "Al", "Al", "Al", "Al", "Ga", "Ga", "Ga", "Ga", "Ga", "Ga", "Ga", "Ga", "Ga"], "cell": [[14.598322, 0.0, 0.0], [0.0, 3.007, 0.0], [5.919899, 0.0, 27.996372]], "positions": [[3.291531, -0.0, 0.954425], [6.747688, 0.0, 5.634702], [10.1385, -0.0, 10.286363], [10.503706, 1.5035, 0.973824], [13.921645, 1.5035, 5.657478], [2.749591, 1.5035, 10.264306], [12.909085, -0.0, 1.015418], [1.728634, 0.0, 5.692191], [5.12452, 0.0, 10.372261], [5.646182, 1.5035, 0.955514], [9.061015, 1.5035, 5.612234], [12.43915, 1.5035, 10.237699], [8.170448, -0.0, 1.170922], [11.585209, 0.0, 5.845456], [15.00539, 0.0, 10.511578], [0.901468, 1.5035, 1.205102], [4.267866, 1.5035, 5.875997], [7.658197, 1.5035, 10.508468], [9.82688, -0.0, 3.438452], [13.241056, 0.0, 8.10506], [16.899229, 0.0, 12.668043], [2.555154, 1.5035, 3.428618], [5.960077, 1.5035, 8.074518], [9.299209, 1.5035, 12.729826], [5.077006, -0.0, 3.596425], [8.499308, 0.0, 8.258325], [11.773934, -0.0, 12.980669], [12.343151, 1.5035, 3.684745], [15.765249, 1.5035, 8.338282], [4.739372, 1.5035, 12.986284], [14.666151, -0.0, 3.644949], [3.480254, 0.0, 8.315814], [7.014304, 0.0, 12.985476], [7.490856, 1.5035, 3.636213], [10.904619, 1.5035, 8.293038], [14.103302, 1.5035, 12.86617], [4.984038, -0.0, 0.007208], [8.417592, 0.0, 4.650635], [11.806198, -0.0, 9.281424], [12.229208, 1.5035, -0.022263], [1.06382, 1.5035, 4.672768], [4.479698, 1.5035, 9.296523], [12.997497, -0.0, 4.631443], [16.408673, 0.0, 9.29988], [5.358643, 0.0, 13.952888], [5.745306, 1.5035, 4.611089], [9.164123, 1.5035, 9.277748], [12.395734, 1.5035, 14.010146], [14.590919, -0.0, 1.763872], [3.390023, 0.0, 6.456306], [6.805391, 0.0, 11.132244], [7.299798, 1.5035, 1.765807], [10.706545, 1.5035, 6.428083], [14.079906, 1.5035, 11.016147], [3.411908, -0.0, 2.816832], [6.83792, 0.0, 7.49421], [10.166052, -0.0, 12.146243], [10.707148, 1.5035, 2.844815], [14.119719, 1.5035, 7.522433], [3.150508, 1.5035, 12.080826], [13.338013, 0.0, 15.032243], [16.722063, 0.0, 19.68395], [5.571677, 0.0, 24.368012], [6.295249, 1.5035, 14.914937], [9.711136, 1.5035, 19.558236], [13.124958, 1.5035, 24.287586], [8.595686, 0.0, 14.966516], [12.013205, 0.0, 19.623313], [15.452318, -0.0, 24.27987], [15.924611, 1.5035, 15.164116], [4.760624, 1.5035, 19.853724], [8.225566, 1.5035, 24.559261], [3.933681, 0.0, 15.171383], [7.355412, 0.0, 19.821311], [10.779322, -0.0, 24.486315], [10.913245, 1.5035, 15.264273], [14.38104, 1.5035, 19.910038], [17.821536, 1.5035, 24.604271], [5.69674, 0.0, 17.322351], [9.115354, 0.0, 21.976795], [12.310257, -0.0, 26.756439], [12.720549, 1.5035, 17.427381], [16.151086, 1.5035, 22.108868], [19.651222, 1.5035, 26.790208], [15.186381, 0.0, 17.753559], [18.603062, 0.0, 22.424957], [7.565208, 0.0, 27.047138], [8.154122, 1.5035, 17.637152], [11.565286, 1.5035, 22.317652], [14.841067, 1.5035, 27.007043], [10.405402, 0.0, 17.601318], [13.828067, 0.0, 22.260229], [17.136224, -0.0, 26.92451], [17.506578, 1.5035, 17.590474], [6.3393, 1.5035, 22.267166], [9.963536, 1.5035, 27.017006], [15.223981, -0.0, 13.917522], [4.04524, 0.0, 18.624823], [7.493687, 0.0, 23.324588], [7.949534, 1.5035, 13.978203], [11.353043, 1.5035, 18.615901], [14.781951, 1.5035, 23.322045], [8.784002, 0.0, 18.60737], [12.209323, 0.0, 23.26964], [15.504412, -0.0, 27.956064], [15.814591, 1.5035, 18.690597], [19.235237, 1.5035, 23.358458], [2.323624, 1.5035, -0.036804], [10.162575, 0.0, 15.810111], [13.605427, 0.0, 20.446955], [17.022663, -0.0, 25.108602], [17.631875, 1.5035, 15.740772], [6.475857, 1.5035, 20.416519], [9.946304, 1.5035, 25.149336], [13.596526, 0.0, 16.874905], [17.010207, 0.0, 21.528558], [5.921578, 0.0, 26.209653], [6.564638, 1.5035, 16.752694], [9.990053, 1.5035, 21.401783], [13.213442, 1.5035, 26.172763]]}}, "run_times": ["r²SCAN relaxation of a strained layer in the DFT code, 2 runs (20 atoms): 19 to 50 s each on 16 vCPUs (AMD EPYC, Intel Xeon).", "r²SCAN bands and permittivity of a strained layer in the DFT code, 2 runs (20 atoms): 69 to 104 s each on 16 vCPUs (Intel Xeon).", "r²SCAN, HSE06, dielectric-dependent hybrid and spin–orbit levels of a strained layer in the DFT code, 2 runs (20 atoms): 34 to 35 s each on 16 vCPUs (AMD EPYC).", "r²SCAN relaxation of the superlattice (120 atoms): 110 s on 16 vCPUs (Intel Xeon)."]}